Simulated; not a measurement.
{"formula": "LaY3O6", "space_group": "C2", "property": "vacancy", "of": {"defect": "La vacancy", "site": ["La", "2a", 0, 0, 0], "charge": 0}, "method": {"name": "r²SCAN supercell, relaxed in a fixed cell", "program": "dft", "known_error": "In 25 pure metals the vacancy's energy was 0.3 eV from the measured one on average and up to 1.1 eV off, and five vacancies other than O's in compounds with a gap were 0.2 to 1.1 eV too low; no alloy or metallic compound was checked, and of magnetic compounds only two oxides, whose O vacancies were 0.3 and 0.9 eV too high."}, "notes": ["It is in a supercell of 80 atoms that repeats every 10.8 Å.", "In the compound the chemical potential of La is at most its element's, and wherever it is lower, the vacancy costs less by as much.", "Only the neutral defect was calculated, though in a crystal with a gap a charged one may cost less.", "An element's sites are numbered in the order in which the structure lists them.", "The remaining notes are on the crystal's structure and ground state.", "The gap in r²SCAN is typically 20 to 30% too narrow, by our tests."], "caution": "Some of these results are doubtful; see the notes after them.", "values": {"formation_energy_with_its_atom_put_in_its_element_eV": 12.72, "the_same_with_no_atom_moved_eV": 14.72, "element_as": "double hcp La (space group P6_3/mmc)", "change_of_net_moment_muB": 1.0}, "structure": {"cell": {"a": 15.293, "b": 10.789, "c": 10.785, "beta": 134.85}, "sites": [["La", "2a", 0, 0, 0], ["La", "2a", 0, 0.4939, 0], ["La", "4c", 0.03, 0.7764, 0.2831], ["Y", "2b", 0, 0.0609, 0.5], ["Y", "2b", 0, 0.5543, 0.5], ["Y", "4c", 0.0344, 0.2758, 0.7812], ["Y", "4c", 0.2415, 0.2789, 0.7386], ["Y", "4c", 0.2485, 0.5261, 0.9667], ["Y", "4c", 0.2487, 0.0262, 0.5339], ["Y", "4c", 0.2497, 0.2742, 0.249], ["O", "4c", 0.1056, 0.4049, 0.7045], ["O", "4c", 0.114, 0.1517, 0.0087], ["O", "4c", 0.1152, 0.1755, 0.4747], ["O", "4c", 0.1156, 0.9096, 0.5266], ["O", "4c", 0.1232, 0.3699, 0.2684], ["O", "4c", 0.1227, 0.6482, 0.2189], ["O", "4c", 0.123, 0.6698, 0.7568], ["O", "4c", 0.1317, 0.8761, 0.993], ["O", "4c", 0.1519, 0.1361, 0.7811], ["O", "4c", 0.1534, 0.6302, 0.5256], ["O", "4c", 0.1565, 0.4112, 0.0219], ["O", "4c", 0.1591, 0.9171, 0.2917]], "relaxed_in": "r²SCAN", "starting_structure": "a guess, made by putting other elements into another crystal's structure, and relaxing or resizing it with learned potentials"}, "ground_state": {"method": "r²SCAN", "program": "dft", "energy_above_hull_meV_per_atom": 22, "magnetic_order": "none"}, "notes_on_the_results": {"notes": ["Of the sites that DFT relaxed, the cheapest is La1.", "Relaxing moves the nearest atoms: 6 O by between 0.30 Å inwards and 0.32 Å outwards. That counts only the distance from the site, and the whole move is up to 1.05 Å. The distances that shorten by 0.4 Å or more, to under 3.6 Å, are 1 O–O from 3.36 to 1.33 Å, 2 La–O from 4.06 to 3.44 Å, 4 O–Y from 4.36 to 3.48 Å and 4 O–O from 3.55 to 3.08 Å.", "The crystal's gap in r²SCAN is 4.17 eV, and the vacancy leaves 1.0 empty states in it, about 1.2 eV above the valence band. Its filled levels lie up to about 0.2 eV above the valence band.", "Many real oxides, nitrides and halides trap a hole on one or two anions beside a cation's vacancy, and a functional without exact exchange tends to spread it. So such a vacancy's empty levels may lie much deeper in the gap, and nothing here shows that it is a shallow acceptor.", "A learned potential (PET-OMat) gave DFT its first guesses. It also pushed the atoms around this vacancy to look for other minima, and the lowest that it reached in that way led DFT to the form that counts. Such a search can miss a still lower one. 22 further starting structures for DFT had a new bond between two of the vacancy's anions, or one anion moved into the empty site. Those gave no clearly lower form. Also relaxed: La3 from a pushed guess, 0.26 eV higher (its largest move is O's 1.25 Å and its shortest new contact is O–O at 1.33 Å); La2 from a pushed guess, 0.48 eV higher (its largest move is O's 1.07 Å and its shortest new contact is O–O at 1.33 Å); La3 from a starting structure with bonded anions, 0.73 eV higher (its largest move is O's 1.36 Å and its shortest new contact is O–O at 1.34 Å); La1 from a starting structure with bonded anions, 0.85 eV higher; La3 from a starting structure with bonded anions, 0.94 eV higher; La2 from a starting structure with bonded anions, 0.98 eV higher; La3 from its first guess, 0.98 eV higher; La3 from a starting structure with bonded anions, 1.05 eV higher; La1 from a starting structure with bonded anions, 1.10 eV higher; La2 from a starting structure with bonded anions, 1.16 eV higher; La1 from its first guess, 1.19 eV higher; La3 from a starting structure with an anion in the empty site, 1.22 eV higher; and 4 more."]}, "run_times": {"this_property": ["The learned potential PET-OMat, relaxations of a supercell with a vacancy (79 atoms, 3 defect positions): 58 s on 16 vCPUs (Intel Xeon).", "r²SCAN relaxation in a fixed cell, 61 runs (4 k-points): from 23 s (79 atoms, 6 steps) to 3.4 min (79 atoms, spin-polarised, 10 steps) on 16 vCPUs, summing to 74 min.", "r²SCAN single point, 70 runs: from 15 s (40 atoms, 32 k-points) to 99 s (79 atoms, 4 k-points, spin-polarised) on 16 vCPUs, summing to 48 min.", "r²SCAN single point (40 atoms, 2×2×2 k-mesh): 21 s on 4 vCPUs (Intel Xeon).", "Together these used 33 vCPU-hours.", "Its runs, timed or not, include those on the perfect crystal, but not any shared ones behind its element's energy."]}}